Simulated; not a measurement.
{"material": "amorphous SiO₂/largely crystalline HfO₂ with an oxide layer of 75% Ga and 25% Sm", "family": "dipole layers between amorphous silica and largely crystalline hafnia", "design": {"dopant": "Ga", "codopant": "Sm", "share": 25}, "added_cations_1e14_per_cm2": {"Ga": 5.44, "Sm": 1.81}, "method": "Learned potentials made this structure. NEP89 quenched the two films, and PET-MAD relaxed them, and then, with every mass set to 25 u, melted the middle of the stack at 5000 K, held it at 3200 K for 4.5 ps, cooled it to 1400 K in 9 ps and then to 100 K, and relaxed it. r²SCAN in our DFT code at 500 eV (PAW, Γ point, dipole correction) then relaxed it for up to 12 steps, towards 0.12 eV/Å. Atoms tagged 0 stayed where the potentials put them, and those tagged 2 moved as one body. The undoped stacks' and crystalline oxides' values were calculated beforehand in our DFT code, with the same PAW files. A threshold shift is the vacuum step of a blank, which is the same stack with a layer of HfO₂, less this stack's. The learned potential is poor for open 4f shells, so it melted Y in place of Sm, and only the DFT relaxation tells the two apart. There Sm is trivalent, with its 4f electrons held in the core, so their levels are left out of the gap.", "check_against_measurements": "This method missed its check: for six elements, differences between mean shifts were 0.32 V off, where 0.25 was allowed and predicting no change gives 0.44. That supports a large change's direction, and not its size. The other quantities are unchecked. No measured shift was compared for Ga. No measured shift was compared for Sm.", "limits": "There is no silicon channel, gate metal or fixed charge, and the layer was put at the interface by hand. The potentials have no explicit long-range electrostatics. PET-MAD's energies favour large dipoles more than r²SCAN's do, so it probably exaggerates differences between layers. The slab's free faces can set its gap. The melt's height is fixed by an assumed volume for each oxide, which the added thickness mostly repeats.", "note": "This is one small glass. Its step scatters from glass to glass by 0.6 to 1.2 V, depending on the layer, so only the mean of many is a prediction. A state's shares are as our DFT code divides it among the atoms, and another division would give other shares.", "caution": "Some of these results are doubtful; see the notes after them.", "zero_of_the_shifts": "The blank only adds HfO₂ to HfO₂, which should shift nothing, yet its vacuum step lies 0.26 ± 0.05 V from that of the stack with no layer, for an unknown cause. So the zero of these shifts is unsure by about that much, and those from the blank were mostly more negative than the measured ones. This layer's mean shift is negative from the blank and positive from the stack with no layer, so the calculation doesn't show which way it moves a threshold.", "threshold_shift_of_all_cells_V": {"mean": -0.118, "standard_error": 0.086, "cells": 127, "mean_from_the_stack_with_no_layer": 0.145}, "r2SCAN": {"vacuum_step_hafnia_less_silica_eV": -1.756, "slab_gap_eV": 4.184, "highest_filled_state_shares": {"O": 0.95, "Si": 0.01, "Hf": 0.01, "Ga": 0.02, "Sm": 0.0}, "lowest_empty_state_shares": {"O": 0.54, "Si": 0.01, "Hf": 0.21, "Ga": 0.22, "Sm": 0.01}, "threshold_shift_V": 0.653, "largest_force_left_eV_per_angstrom": 0.365, "dopants": {"Ga": {"effective_coordination_number": 4.39, "oxygen_bond_angstrom": 1.905, "share_of_its_oxygens_on_Si": 0.36, "share_of_its_oxygens_on_Hf": 0.64}, "Sm": {"effective_coordination_number": 5.64, "oxygen_bond_angstrom": 2.378, "share_of_its_oxygens_on_Si": 0.62, "share_of_its_oxygens_on_Hf": 0.31}}, "Si_O_Si_bridges": 41, "oxygens_on_one_Si": 14, "O_O_bonds": 0}, "structure_from_the_learned_potentials": {"cell_angstrom": [10.5, 10.5, 29.0], "elements": "O Si O Si O O Si Si O Si O Si O O O O Si O O O O Si Si O O O Si O O O O O Si O O O O Si O O O O Si O O Si Si Si O O O Si O O Si O O O O O O Si Si O O O O O Si Si Si Si O O O O O Hf O Hf O Hf O O O O Hf O O O Hf O O O Hf Hf O O O O O Hf O O O Hf O O O O O Hf Hf Hf Hf Hf Hf O O Hf O O O O Hf Hf O Hf O O Hf O Hf O O O O Hf Hf Hf O O O O O Ga O Sm O O Sm Ga O O O O Ga O Ga Ga O O O Ga", "tags": "11000111100000111010100001100110101010001001010000001100100111111111110012121112111122121221121111122122122212211212212221221212222211112212121111111111111111111111", "positions_angstrom": [[2.82, 7.58, 13.563], [6.895, 3.856, 10.969], [5.775, 4.204, 5.665], [0.482, 7.724, 6.309], [7.397, 4.171, 7.675], [2.775, 3.412, 10.014], [5.644, 9.284, 11.02], [9.939, 7.559, 13.398], [4.349, 1.092, 14.808], [7.151, 4.893, 6.228], [1.87, 5.605, 8.544], [2.647, 4.184, 8.554], [4.549, 8.046, 6.566], [10.038, 4.964, 7.54], [7.016, 2.771, 9.764], [6.026, 5.164, 10.56], [6.26, 6.656, 9.957], [0.224, 9.252, 5.764], [7.658, 7.493, 9.656], [6.677, 8.81, 7.679], [5.499, 7.664, 10.974], [1.114, 0.074, 6.217], [10.056, 5.0, 5.909], [2.691, 8.866, 8.47], [0.391, 0.531, 7.585], [3.931, 1.792, 11.841], [2.721, 1.981, 10.831], [0.072, 7.45, 7.884], [1.223, 1.496, 5.436], [10.148, 6.109, 10.03], [0.062, 3.838, 10.991], [8.544, 4.627, 5.404], [2.988, 9.707, 9.832], [0.797, 4.043, 5.428], [9.343, 1.968, 12.448], [3.434, 2.932, 5.72], [6.999, 9.894, 10.295], [5.918, 7.465, 7.198], [4.088, 4.281, 7.819], [10.306, 6.548, 5.426], [0.454, 8.525, 12.586], [8.363, 1.619, 7.77], [0.286, 5.98, 8.565], [1.284, 1.818, 11.72], [2.669, 10.062, 6.27], [5.803, 4.478, 14.888], [9.507, 0.617, 8.392], [7.537, 9.067, 9.025], [5.611, 6.534, 8.49], [2.092, 7.518, 6.257], [8.942, 9.605, 8.497], [4.738, 3.371, 6.622], [9.956, 6.086, 12.657], [9.869, 1.362, 9.849], [7.131, 2.637, 8.16], [1.788, 3.089, 7.682], [5.318, 6.037, 15.159], [5.706, 2.26, 7.393], [6.842, 6.506, 6.26], [4.631, 3.631, 14.054], [5.655, 9.685, 12.568], [10.286, 2.245, 11.144], [0.4, 8.761, 15.874], [4.573, 9.894, 10.008], [7.306, 4.264, 14.41], [2.49, 8.898, 11.139], [9.056, 8.014, 19.591], [2.489, 0.752, 9.766], [2.081, 8.723, 12.709], [9.743, 5.212, 11.302], [1.808, 2.898, 6.044], [3.081, 8.616, 6.904], [9.331, 2.323, 15.016], [1.981, 9.038, 23.592], [1.9, 2.832, 19.517], [5.481, 9.036, 23.588], [5.464, 8.098, 19.667], [0.44, 7.082, 19.382], [7.242, 8.291, 17.828], [3.732, 2.639, 23.154], [3.589, 2.96, 17.781], [3.611, 1.48, 19.363], [7.807, 3.058, 17.813], [9.94, 0.813, 17.737], [3.734, 4.108, 21.763], [7.234, 4.107, 21.772], [5.382, 4.3, 18.226], [1.99, 6.595, 23.536], [2.144, 8.064, 19.342], [0.231, 4.111, 21.775], [7.231, 2.634, 23.158], [5.446, 0.247, 19.915], [5.546, 2.734, 19.456], [8.981, 6.594, 23.543], [3.753, 6.968, 19.479], [0.294, 1.596, 19.498], [6.726, 5.84, 17.686], [8.945, 0.147, 19.96], [0.599, 5.912, 17.834], [1.985, 3.787, 23.584], [7.235, 1.382, 21.572], [5.47, 9.578, 18.19], [3.74, 6.636, 21.577], [0.224, 1.385, 21.577], [6.311, 8.777, 15.456], [5.484, 5.226, 22.06], [0.229, 9.357, 21.778], [7.234, 6.635, 21.581], [5.487, 3.684, 16.295], [3.73, 9.356, 21.771], [8.979, 3.786, 23.592], [7.076, 9.61, 13.933], [1.9, 4.412, 18.142], [3.733, 7.888, 23.164], [3.51, 2.864, 15.754], [0.231, 7.89, 23.171], [8.981, 5.226, 22.067], [1.927, 0.353, 19.903], [5.483, 1.342, 23.524], [7.232, 7.887, 23.168], [3.73, 1.382, 21.572], [2.454, 4.565, 15.952], [7.234, 9.354, 21.773], [5.483, 6.592, 23.537], [8.851, 9.554, 18.254], [0.23, 2.638, 23.162], [5.574, 5.502, 19.942], [5.482, 10.47, 22.054], [0.234, 6.637, 21.586], [8.979, 9.038, 23.596], [1.98, 10.474, 22.06], [5.479, 3.784, 23.584], [7.222, 6.909, 19.445], [8.488, 8.3, 13.404], [2.061, 8.927, 15.933], [8.862, 5.52, 19.807], [1.98, 1.346, 23.528], [8.98, 10.474, 22.061], [7.27, 1.64, 19.49], [1.984, 5.227, 22.062], [9.044, 2.663, 20.006], [8.978, 1.344, 23.535], [0.013, 3.326, 17.845], [10.133, 9.994, 15.176], [3.728, 5.518, 18.044], [6.106, 7.22, 16.487], [0.073, 7.423, 14.933], [0.413, 1.09, 13.959], [6.911, 1.14, 13.967], [8.256, 4.627, 11.383], [3.088, 6.778, 15.555], [5.153, 1.898, 13.205], [10.39, 8.523, 17.404], [4.478, 7.89, 17.236], [1.913, 1.582, 15.511], [3.948, 0.284, 17.76], [9.262, 2.267, 16.792], [6.524, 2.947, 12.248], [7.97, 2.667, 13.689], [9.065, 4.066, 18.801], [1.978, 5.529, 19.942], [2.209, 10.174, 13.484], [7.163, 0.311, 17.94], [2.917, 10.472, 15.212]]}, "structure_after_r2SCAN": {"cell_angstrom": [10.5, 10.5, 29.0], "elements": "O Si O Si O O Si Si O Si O Si O O O O Si O O O O Si Si O O O Si O O O O O Si O O O O Si O O O O Si O O Si Si Si O O O Si O O Si O O O O O O Si Si O O O O O Si Si Si Si O O O O O Hf O Hf O Hf O O O O Hf O O O Hf O O O Hf Hf O O O O O Hf O O O Hf O O O O O Hf Hf Hf Hf Hf Hf O O Hf O O O O Hf Hf O Hf O O Hf O Hf O O O O Hf Hf Hf O O O O O Ga O Sm O O Sm Ga O O O O Ga O Ga Ga O O O Ga", "tags": "11000111100000111010100001100110101010001001010000001100100111111111110012121112111122121221121111122122122212211212212221221212222211112212121111111111111111111111", "positions_angstrom": [[2.523, 7.529, 13.384], [6.865, 3.882, 10.948], [5.775, 4.204, 5.665], [0.482, 7.724, 6.309], [7.397, 4.171, 7.675], [2.764, 3.433, 10.019], [5.633, 9.349, 11.009], [9.789, 7.594, 13.182], [4.112, 1.167, 14.797], [7.151, 4.893, 6.228], [1.87, 5.605, 8.544], [2.647, 4.184, 8.554], [4.549, 8.046, 6.566], [10.038, 4.964, 7.54], [7.024, 2.794, 9.755], [6.029, 5.209, 10.568], [6.232, 6.702, 9.968], [0.224, 9.252, 5.764], [7.644, 7.511, 9.673], [6.677, 8.81, 7.679], [5.473, 7.727, 10.968], [1.114, 0.074, 6.217], [10.056, 5.0, 5.909], [2.691, 8.866, 8.47], [0.391, 0.531, 7.585], [3.874, 1.705, 11.787], [2.675, 1.982, 10.793], [0.072, 7.45, 7.884], [1.223, 1.496, 5.436], [10.076, 6.114, 9.985], [0.035, 3.843, 10.898], [8.544, 4.627, 5.404], [2.942, 9.753, 9.803], [0.797, 4.043, 5.428], [9.224, 1.983, 12.31], [3.434, 2.932, 5.72], [6.971, 9.942, 10.241], [5.918, 7.465, 7.198], [4.088, 4.281, 7.819], [10.306, 6.548, 5.426], [0.279, 8.761, 12.593], [8.363, 1.619, 7.77], [0.286, 5.98, 8.565], [1.228, 1.82, 11.676], [2.669, 10.062, 6.27], [5.488, 4.526, 14.676], [9.507, 0.617, 8.392], [7.537, 9.067, 9.025], [5.611, 6.534, 8.49], [2.092, 7.518, 6.257], [8.942, 9.605, 8.497], [4.738, 3.371, 6.622], [10.037, 6.11, 12.55], [9.874, 1.343, 9.817], [7.131, 2.637, 8.16], [1.788, 3.089, 7.682], [4.94, 6.059, 14.878], [5.706, 2.26, 7.393], [6.842, 6.506, 6.26], [4.375, 3.628, 13.83], [5.694, 9.828, 12.528], [10.243, 2.26, 11.078], [-0.165, 8.792, 15.71], [4.519, 9.922, 10.024], [7.029, 4.299, 14.355], [2.336, 9.001, 11.093], [8.518, 8.149, 19.376], [2.45, 0.796, 9.688], [1.947, 8.828, 12.658], [9.717, 5.198, 11.247], [1.808, 2.898, 6.044], [3.081, 8.616, 6.904], [9.175, 2.452, 14.818], [1.426, 9.161, 23.315], [1.4, 2.934, 19.224], [4.926, 9.159, 23.311], [4.831, 8.2, 19.338], [-0.111, 7.18, 19.054], [6.697, 8.451, 17.68], [3.177, 2.761, 22.877], [3.147, 3.076, 17.546], [3.065, 1.57, 19.068], [7.325, 3.13, 17.534], [9.455, 0.918, 17.488], [3.179, 4.231, 21.486], [6.679, 4.23, 21.495], [4.85, 4.437, 17.993], [1.435, 6.718, 23.259], [1.577, 8.184, 19.087], [-0.324, 4.234, 21.498], [6.676, 2.757, 22.881], [4.835, 0.361, 19.603], [5.046, 2.868, 19.22], [8.426, 6.717, 23.266], [3.151, 7.054, 19.277], [-0.234, 1.745, 19.238], [6.221, 5.977, 17.46], [8.388, 0.293, 19.696], [0.272, 6.106, 17.445], [1.43, 3.91, 23.307], [6.681, 1.505, 21.295], [4.953, 9.666, 17.89], [3.185, 6.759, 21.3], [-0.331, 1.508, 21.3], [6.408, 8.638, 15.179], [4.929, 5.348, 21.783], [-0.326, 9.479, 21.501], [6.68, 6.757, 21.304], [5.075, 3.797, 16.106], [3.175, 9.479, 21.494], [8.425, 3.908, 23.315], [7.218, 9.663, 13.845], [1.401, 4.488, 17.795], [3.178, 8.01, 22.887], [3.181, 2.956, 15.473], [-0.324, 8.013, 22.894], [8.427, 5.349, 21.79], [1.384, 0.475, 19.616], [4.928, 1.465, 23.247], [6.677, 8.009, 22.891], [3.176, 1.504, 21.295], [1.968, 4.56, 15.715], [6.679, 9.477, 21.496], [4.928, 6.715, 23.26], [8.304, 9.68, 18.021], [-0.325, 2.761, 22.885], [5.014, 5.634, 19.693], [4.928, 10.593, 21.778], [-0.321, 6.76, 21.309], [8.425, 9.16, 23.319], [1.425, 10.596, 21.784], [4.924, 3.907, 23.307], [6.676, 7.055, 19.194], [8.314, 8.205, 13.018], [1.428, 9.123, 15.809], [8.357, 5.666, 19.502], [1.425, 1.469, 23.251], [8.425, 10.597, 21.784], [6.741, 1.773, 19.208], [1.43, 5.35, 21.785], [8.501, 2.805, 19.768], [8.423, 1.466, 23.258], [-0.505, 3.499, 17.632], [9.36, 9.901, 14.977], [3.22, 5.707, 17.74], [5.679, 7.255, 16.123], [-0.244, 7.428, 14.775], [0.191, 0.933, 13.802], [6.771, 1.208, 13.981], [8.238, 4.611, 11.442], [2.475, 6.837, 15.432], [5.036, 1.77, 13.192], [9.789, 8.55, 17.218], [4.089, 8.15, 16.679], [1.605, 1.646, 15.384], [3.344, 0.324, 17.383], [8.819, 2.395, 16.544], [6.397, 2.958, 12.18], [7.783, 2.746, 13.582], [8.499, 4.183, 18.542], [1.424, 5.623, 19.651], [2.204, 10.187, 13.533], [6.617, 0.438, 17.676], [2.694, 10.551, 15.42]]}, "notes_on_the_results": {"known_limit": "Where our DFT code holds a lanthanide's 4f shell in the core, it uses pslibrary's PAW files with an added f projector. That projector was set by agreement with VASP, so a repeat in VASP isn't wholly independent. "}, "run_times": ["melt and quench of 2 cells with the learned potential PET-MAD, 64 runs (164 atoms): 2,119 to 5,181 s each on 4 vCPUs (AMD EPYC, Intel Xeon).", "r²SCAN relaxation in our DFT code, 128 runs (164 atoms): 123 to 855 s each on 16 vCPUs (AMD EPYC, Intel Xeon).", "HSE06 single point in our DFT code, 4 runs (164 atoms): 440 to 937 s each on 16 vCPUs (AMD EPYC, Intel Xeon)."]}